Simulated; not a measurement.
{"pair": "Xe–Ir", "atomic_numbers": [54, 77], "series": ["Short-range repulsion between Xe and another atom", "Short-range repulsion between Ir and another atom"], "about": "The energy of two neutral atoms as they're pushed together, over that of the separate atoms in the same method. It sets how an ion scatters and slows in plasma etching, sputtering and implantation. Each value is that of the lowest electronic state found with the nuclei at rest. A real collision can be too fast to stay in that state, and can eject electrons, and in a solid the neighbours change the last few eV.", "method": "All-electron calculations in PySCF, spin-unrestricted, with scalar relativity (spin-free X2C), Gaussian nuclei, density fitting and no spin–orbit coupling. The basis is Dyall's uncontracted all-electron triple-zeta one, to which we added even-tempered diffuse functions, and d and f functions in its gaps. It has no counterpoise correction. Of the functionals, r²SCAN is the main one, and only ωB97M-V has a term for dispersion.", "search": "At each distance r²SCAN searched the spins and the numbers of filled σ, π, δ and φ orbitals, in the like double-zeta basis, with real orbitals and the symmetry C2v. It moved one electron at a time, tried the neighbouring distances' configurations and orbitals, and tried opposite spins on the two atoms. The other methods ranked up to twelve of its configurations within 2 eV of its lowest, in that basis. Its own lowest few and each of theirs were then run in the triple-zeta basis, where each method gives its lowest. They all start from r²SCAN's orbitals, so they can miss a state that it puts higher or lacks, as where Hartree–Fock would part the two spins further, or slide into another of the same symmetry. No solution's stability was tested, so one may be a saddle point, and too high. For each free atom, up to eight within 2 eV were run in every method. A d-block atom was also run from every high-spin filling of its s and d orbitals, and of their hybrids. Under about 100 eV, Hartree–Fock then made a like search of its own for the pair, and gives the lower of its two results. MP2 and CCSD(T) weren't run on that search's states.", "correlated_methods": "CCSD(T) is unrestricted MP2 in the triple-zeta basis, plus the difference between CCSD(T) and MP2 in the double-zeta one, without its highest empty orbitals. For the pair it's the lowest over the configurations that are lowest in r²SCAN, ωB97M-V or MP2. A run with an amplitude over 0.6 has broken down, and isn't counted, for the pair or for an atom. CCSD(T) also needs the same Hartree–Fock determinant in both bases. So under 100 eV it isn't given where a jump in the difference between their MP2 correlation energies suggests otherwise, as at about 0.2% of points. MP2 and CCSD(T) correlate the outer 17 of the 131 electrons, and are given only at distances where a gap still lies between those and the rest. In MP2 tests of four heavy pairs that freeze shallow shells, that raised the repulsion by up to 4% at 20 to 110 eV, and by up to 16% at a few eV.", "formulas": "ZBL, Kr–C and Molière aren't calculations of this pair. They're the general screened Coulomb formulas that simulators of sputtering and implantation use, with the last two on Firsov's screening length, as in SDTrimSP's manual (Mutzke et al., report IPP 2019-02).", "numerical_checks": "A sample of 89 pairs was searched again, about twice as widely. Atoms with open d shells are the hardest to search, and there is one such atom in 39 of those pairs, and two in 14. Of the sample's 1845 distances, the second search was over 0.05 eV lower at 5 (at worst by 0.08 eV, for Mg–La at 2.2 Å, or 4% of its energy of 2.11 eV), and the first at 4 (at worst by 0.12 eV, for Br–Zr at 2 Å, or 7.1% of its energy of -1.67 eV). At 24 test geometries of 12 pairs, a much finer grid, exact integrals on the same density, and dropping fewer nearly dependent functions each moved r²SCAN's repulsion by at most 0.004 eV, and at most 0.7%.", "lab_check": "This sort of pair hasn't been checked against measurements, which we have only for pairs of noble gases. Pairs of noble gases missed our check against 26 curves of 14 pairs, which were fitted to the scattering of fast beams between 1954 and 1974, and mostly come from one review (Leonas, Sov. Phys. Usp. 15, 266 (1973)). At the middles of those curves, from 0.4 to 78 eV, r²SCAN's closest approach is off by a mean 5.4% (the mark was 5%, the signed mean is +3.7% and the worst 13%), CCSD(T)'s by 5.4% and the ZBL formula's by 9.7%. In its changes between pairs, of a mean 0.61 Å, r²SCAN is off by 21% (the mark was a third), with the right sign in 219 of the 222 over 0.1 Å.", "doubts": ["All the methods lack spin–orbit coupling, which is strong in Ir. In rough tests of six pairs with W, Pt, Pb or Bi (smeared r²SCAN without spin, in the double-zeta basis), it raised the repulsion by 8 to 48% at 2 to 5 eV, and moved it by up to 5% near 35 eV, and by at most 0.6% over 200 eV. So the last few eV are probably too low, and the free atom's spin needn't be the real one's."], "free_atoms_in_r²SCAN": {"Xe": {"spin": 0, "highest_filled_level_eV": -8.59}, "Ir": {"spin": 3, "highest_filled_level_eV": -5.71}}, "energies_eV": [{"distance_Å": 0.4, "r²SCAN": 8804.8, "LDA": 8782.5, "PBE0": 8799.3, "ωB97M-V": 8804.0, "Hartree–Fock": 8814.4, "ZBL": 9830.2, "Kr–C": 8492.2, "Molière": 10335.5}, {"distance_Å": 0.45, "r²SCAN": 6128.2, "LDA": 6109.8, "PBE0": 6124.5, "ωB97M-V": 6128.5, "Hartree–Fock": 6138.7, "MP2": 6134.5, "CCSD(T)": 6135.4, "ZBL": 6915.0, "Kr–C": 5893.8, "Molière": 7449.6}, {"distance_Å": 0.5, "r²SCAN": 4420.5, "LDA": 4404.6, "PBE0": 4418.0, "ωB97M-V": 4421.7, "Hartree–Fock": 4432.8, "MP2": 4428.3, "CCSD(T)": 4429.1, "ZBL": 4976.5, "Kr–C": 4184.0, "Molière": 5449.8}, {"distance_Å": 0.6, "r²SCAN": 2465.5, "LDA": 2453.0, "PBE0": 2464.5, "ωB97M-V": 2467.7, "Hartree–Fock": 2480.7, "MP2": 2475.8, "CCSD(T)": 2476.7, "ZBL": 2717.1, "Kr–C": 2223.9, "Molière": 3010.7}, {"distance_Å": 0.7, "r²SCAN": 1424.6, "LDA": 1414.1, "PBE0": 1424.6, "ωB97M-V": 1427.0, "Hartree–Fock": 1441.0, "MP2": 1432.5, "CCSD(T)": 1434.7, "ZBL": 1564.1, "Kr–C": 1246.4, "Molière": 1713.7}, {"distance_Å": 0.8, "r²SCAN": 850.1, "LDA": 841.9, "PBE0": 850.2, "ωB97M-V": 852.1, "Hartree–Fock": 862.8, "MP2": 856.3, "CCSD(T)": 858.2, "ZBL": 936.8, "Kr–C": 725.2, "Molière": 996.2}, {"distance_Å": 0.9, "r²SCAN": 528.1, "LDA": 521.3, "PBE0": 528.2, "ωB97M-V": 529.6, "Hartree–Fock": 538.5, "MP2": 533.0, "CCSD(T)": 534.4, "ZBL": 579.3, "Kr–C": 433.3, "Molière": 588.4}, {"distance_Å": 1.0, "r²SCAN": 335.4, "LDA": 329.6, "PBE0": 335.6, "ωB97M-V": 336.8, "Hartree–Fock": 345.2, "MP2": 339.4, "CCSD(T)": 341.0, "ZBL": 368.0, "Kr–C": 264.0, "Molière": 351.9}, {"distance_Å": 1.1, "r²SCAN": 214.6, "LDA": 209.9, "PBE0": 214.7, "ωB97M-V": 215.7, "Hartree–Fock": 222.5, "MP2": 217.1, "CCSD(T)": 218.5, "ZBL": 239.4, "Kr–C": 163.2, "Molière": 212.6}, {"distance_Å": 1.2, "r²SCAN": 138.8, "LDA": 134.9, "PBE0": 138.8, "ωB97M-V": 139.7, "Hartree–Fock": 145.3, "MP2": 140.1, "CCSD(T)": 141.5, "ZBL": 159.1, "Kr–C": 102.0, "Molière": 129.5}, {"distance_Å": 1.3, "r²SCAN": 89.96, "LDA": 86.47, "PBE0": 89.98, "ωB97M-V": 90.77, "Hartree–Fock": 95.84, "MP2": 90.63, "CCSD(T)": 91.92, "ZBL": 107.8, "Kr–C": 64.28, "Molière": 79.44}, {"distance_Å": 1.4, "r²SCAN": 58.11, "LDA": 55.1, "PBE0": 58.13, "ωB97M-V": 58.8, "Hartree–Fock": 63.24, "MP2": 58.29, "CCSD(T)": 59.51, "ZBL": 74.31, "Kr–C": 40.8, "Molière": 49.02}, {"distance_Å": 1.5, "r²SCAN": 37.53, "LDA": 34.88, "PBE0": 37.55, "ωB97M-V": 38.13, "Hartree–Fock": 42.15, "MP2": 37.42, "CCSD(T)": 38.55, "ZBL": 52.05, "Kr–C": 26.05, "Molière": 30.4}, {"distance_Å": 1.6, "r²SCAN": 24.14, "LDA": 21.76, "PBE0": 24.16, "ωB97M-V": 24.67, "Hartree–Fock": 28.35, "MP2": 23.87, "CCSD(T)": 24.91, "ZBL": 36.98, "Kr–C": 16.71, "Molière": 18.94}, {"distance_Å": 1.8, "r²SCAN": 9.718, "LDA": 7.753, "PBE0": 9.706, "ωB97M-V": 9.998, "Hartree–Fock": 12.9, "MP2": 9.37, "CCSD(T)": 10.19, "ZBL": 19.34, "Kr–C": 6.961, "Molière": 7.435}, {"distance_Å": 2.0, "r²SCAN": 3.313, "LDA": 1.771, "PBE0": 3.29, "ωB97M-V": 3.471, "Hartree–Fock": 6.082, "MP2": 2.923, "CCSD(T)": 3.592, "ZBL": 10.51, "Kr–C": 2.937, "Molière": 2.955}, {"distance_Å": 2.2, "r²SCAN": 0.916, "LDA": -0.434, "PBE0": 0.88, "ωB97M-V": 0.95, "Hartree–Fock": 3.328, "MP2": 0.586, "CCSD(T)": 1.05, "ZBL": 5.873, "Kr–C": 1.252, "Molière": 1.186}, {"distance_Å": 2.4, "r²SCAN": 0.283, "LDA": -0.919, "PBE0": 0.232, "ωB97M-V": 0.203, "Hartree–Fock": 1.828, "MP2": -0.089, "CCSD(T)": 0.299, "ZBL": 3.353, "Kr–C": 0.538, "Molière": 0.48}, {"distance_Å": 2.6, "r²SCAN": 0.027, "LDA": -0.725, "PBE0": 0.131, "ωB97M-V": 0.179, "Hartree–Fock": 1.075, "MP2": 0.153, "CCSD(T)": 0.325, "ZBL": 1.944, "Kr–C": 0.233, "Molière": 0.196}, {"distance_Å": 2.8, "r²SCAN": -0.137, "LDA": -0.547, "PBE0": -0.057, "ωB97M-V": 0.059, "Hartree–Fock": 0.721, "MP2": -0.036, "CCSD(T)": 0.133, "ZBL": 1.14, "Kr–C": 0.101, "Molière": 0.08}], "closest_approach": {"about": "The turning point of a head-on collision with that energy in the centre-of-mass frame, by interpolating each method's energies.", "values": [{"energy_eV": 1, "distance_Å": {"r²SCAN": 2.185, "LDA": 2.047, "PBE0": 2.18, "ωB97M-V": 2.193, "Hartree–Fock": 2.632, "MP2": 2.144, "CCSD(T)": 2.208, "ZBL": 2.85, "Kr–C": 2.253, "Molière": 2.238}, "formulas'_errors_in_%_of_r²SCAN's_distance": {"ZBL": 30.4, "Kr–C": 3.1, "Molière": 2.4}, "of_the_methods_but_Hartree–Fock": {"spread_in_%_of_r²SCAN's_distance": 7.3, "against_ZBL": "all stop the atoms closer together"}}, {"energy_eV": 3, "distance_Å": {"r²SCAN": 2.017, "LDA": 1.94, "PBE0": 2.015, "ωB97M-V": 2.025, "Hartree–Fock": 2.234, "MP2": 1.996, "CCSD(T)": 2.031, "ZBL": 2.44, "Kr–C": 1.995, "Molière": 1.997}, "formulas'_errors_in_%_of_r²SCAN's_distance": {"ZBL": 21.0, "Kr–C": -1.1, "Molière": -1.0}, "of_the_methods_but_Hartree–Fock": {"spread_in_%_of_r²SCAN's_distance": 4.5, "against_ZBL": "all stop the atoms closer together"}}, {"energy_eV": 10, "distance_Å": {"r²SCAN": 1.794, "LDA": 1.754, "PBE0": 1.794, "ωB97M-V": 1.8, "Hartree–Fock": 1.865, "MP2": 1.787, "CCSD(T)": 1.804, "ZBL": 2.017, "Kr–C": 1.717, "Molière": 1.736}, "formulas'_errors_in_%_of_r²SCAN's_distance": {"ZBL": 12.4, "Kr–C": -4.3, "Molière": -3.2}, "of_the_methods_but_Hartree–Fock": {"spread_in_%_of_r²SCAN's_distance": 2.8, "against_ZBL": "all stop the atoms closer together"}}, {"energy_eV": 30, "distance_Å": {"r²SCAN": 1.551, "LDA": 1.532, "PBE0": 1.551, "ωB97M-V": 1.555, "Hartree–Fock": 1.586, "MP2": 1.55, "CCSD(T)": 1.558, "ZBL": 1.663, "Kr–C": 1.468, "Molière": 1.503}, "formulas'_errors_in_%_of_r²SCAN's_distance": {"ZBL": 7.2, "Kr–C": -5.3, "Molière": -3.1}, "of_the_methods_but_Hartree–Fock": {"spread_in_%_of_r²SCAN's_distance": 1.6, "against_ZBL": "all stop the atoms closer together"}}, {"energy_eV": 100, "distance_Å": {"r²SCAN": 1.276, "LDA": 1.267, "PBE0": 1.276, "ωB97M-V": 1.278, "Hartree–Fock": 1.29, "MP2": 1.277, "CCSD(T)": 1.28, "ZBL": 1.32, "Kr–C": 1.204, "Molière": 1.253}, "formulas'_errors_in_%_of_r²SCAN's_distance": {"ZBL": 3.5, "Kr–C": -5.6, "Molière": -1.8}, "of_the_methods_but_Hartree–Fock": {"spread_in_%_of_r²SCAN's_distance": 1.0, "against_ZBL": "all stop the atoms closer together"}}, {"energy_eV": 300, "distance_Å": {"r²SCAN": 1.025, "LDA": 1.021, "PBE0": 1.025, "ωB97M-V": 1.026, "Hartree–Fock": 1.032, "MP2": 1.027, "CCSD(T)": 1.029, "ZBL": 1.047, "Kr–C": 0.974, "Molière": 1.031}, "formulas'_errors_in_%_of_r²SCAN's_distance": {"ZBL": 2.1, "Kr–C": -5.0, "Molière": 0.6}, "of_the_methods_but_Hartree–Fock": {"spread_in_%_of_r²SCAN's_distance": 0.8, "against_ZBL": "all stop the atoms closer together"}}, {"energy_eV": 1000, "distance_Å": {"r²SCAN": 0.768, "LDA": 0.766, "PBE0": 0.768, "ωB97M-V": 0.768, "Hartree–Fock": 0.77, "MP2": 0.769, "CCSD(T)": 0.769, "ZBL": 0.787, "Kr–C": 0.74, "Molière": 0.799}, "formulas'_errors_in_%_of_r²SCAN's_distance": {"ZBL": 2.5, "Kr–C": -3.6, "Molière": 4.1}, "of_the_methods_but_Hartree–Fock": {"spread_in_%_of_r²SCAN's_distance": 0.4, "against_ZBL": "all stop the atoms closer together"}}, {"energy_eV": 3000, "distance_Å": {"r²SCAN": 0.565, "LDA": 0.565, "PBE0": 0.565, "ωB97M-V": 0.565, "Hartree–Fock": 0.566, "MP2": 0.566, "CCSD(T)": 0.566, "ZBL": 0.583, "Kr–C": 0.551, "Molière": 0.601}, "formulas'_errors_in_%_of_r²SCAN's_distance": {"ZBL": 3.1, "Kr–C": -2.5, "Molière": 6.2}, "of_the_methods_but_Hartree–Fock": {"spread_in_%_of_r²SCAN's_distance": 0.3, "against_ZBL": "all stop the atoms closer together"}}]}, "momentum_transfer_cross_section": {"about": "The classical scattering integral of 1 − cos θ over the impact area, at that energy in the centre-of-mass frame, by our own quadrature. A calculated curve counts only where it's positive, so the pair's attraction is left out. The nuclear stopping is the energy that the moving atom loses to one at rest, integrated over the impact area, and so is that area times half its loss in a head-on collision. It's for the elements' mean masses, and leaves out electronic stopping.", "values": [{"energy_eV": 100, "area_Å²": {"r²SCAN": 5.78, "LDA": 5.7, "PBE0": 5.78, "ωB97M-V": 5.8, "MP2": 5.79, "CCSD(T)": 5.82, "ZBL": 6.27, "Kr–C": 5.12, "Molière": 5.48}, "formulas'_errors_in_%_of_r²SCAN's_area": {"ZBL": 8.5, "Kr–C": -11.3, "Molière": -5.1}, "nuclear_stopping": {"Xe on Ir": {"energy_in_the_laboratory_eV": 168, "eV_Å²": {"r²SCAN": 469.0, "ZBL": 509.0}}, "Ir on Xe": {"energy_in_the_laboratory_eV": 246, "eV_Å²": {"r²SCAN": 686.0, "ZBL": 745.0}}}}, {"energy_eV": 300, "area_Å²": {"r²SCAN": 3.84, "LDA": 3.81, "PBE0": 3.84, "ωB97M-V": 3.85, "MP2": 3.86, "CCSD(T)": 3.86, "ZBL": 4.01, "Kr–C": 3.43, "Molière": 3.8}, "formulas'_errors_in_%_of_r²SCAN's_area": {"ZBL": 4.4, "Kr–C": -10.5, "Molière": -1.0}, "nuclear_stopping": {"Xe on Ir": {"energy_in_the_laboratory_eV": 505, "eV_Å²": {"r²SCAN": 934.0, "ZBL": 976.0}}, "Ir on Xe": {"energy_in_the_laboratory_eV": 739, "eV_Å²": {"r²SCAN": 1370.0, "ZBL": 1430.0}}}}, {"energy_eV": 1000, "area_Å²": {"r²SCAN": 2.23, "LDA": 2.22, "PBE0": 2.23, "ωB97M-V": 2.23, "MP2": 2.24, "CCSD(T)": 2.24, "ZBL": 2.32, "Kr–C": 2.05, "Molière": 2.36}, "formulas'_errors_in_%_of_r²SCAN's_area": {"ZBL": 4.2, "Kr–C": -8.2, "Molière": 5.7}, "nuclear_stopping": {"Xe on Ir": {"energy_in_the_laboratory_eV": 1683, "eV_Å²": {"r²SCAN": 1810.0, "ZBL": 1890.0}}, "Ir on Xe": {"energy_in_the_laboratory_eV": 2464, "eV_Å²": {"r²SCAN": 2650.0, "ZBL": 2760.0}}}}, {"energy_eV": 3000, "area_Å²": {"r²SCAN": 1.25, "LDA": 1.25, "PBE0": 1.25, "ωB97M-V": 1.26, "MP2": 1.26, "CCSD(T)": 1.26, "ZBL": 1.32, "Kr–C": 1.18, "Molière": 1.39}, "formulas'_errors_in_%_of_r²SCAN's_area": {"ZBL": 5.2, "Kr–C": -6.1, "Molière": 11.1}, "nuclear_stopping": {"Xe on Ir": {"energy_in_the_laboratory_eV": 5049, "eV_Å²": {"r²SCAN": 3050.0, "ZBL": 3210.0}}, "Ir on Xe": {"energy_in_the_laboratory_eV": 7392, "eV_Å²": {"r²SCAN": 4470.0, "ZBL": 4710.0}}}}]}, "electronic_states": {"about": "In r²SCAN. The screening is the energy as a share of the bare nuclei's repulsion. The spin is the excess of electrons with one spin over those with the other, or 2S. Where S² is well over S(S + 1), the determinant mixes several spin states, and its spin needn't be the true ground state's. Other methods' spins are given where their lowest configuration's differs. A dipole is positive if the second atom's end is. The next configuration's energy is over the lowest's, and is given only where one that was run lies within 1 eV. It has to differ in its numbers of σ, π, δ or φ electrons, or of doubly filled orbitals.", "values": [{"distance_Å": 0.4, "screening": 0.0588, "electrons": "46 σ, 53 π, 24 δ, 8 φ", "spin": 1, "S²": 0.77, "highest_filled_level_eV": -3.81, "dipole_D": -1.55, "next_configuration_eV": 0.62, "starts_tried": 11}, {"distance_Å": 0.45, "screening": 0.0461, "electrons": "46 σ, 53 π, 24 δ, 8 φ", "spin": 1, "S²": 0.76, "highest_filled_level_eV": -2.8, "dipole_D": -2.31, "starts_tried": 10}, {"distance_Å": 0.5, "screening": 0.0369, "electrons": "46 σ, 53 π, 24 δ, 8 φ", "spin": 1, "S²": 0.76, "highest_filled_level_eV": -2.57, "dipole_D": -2.61, "next_configuration_eV": 0.82, "starts_tried": 11}, {"distance_Å": 0.6, "screening": 0.0247, "electrons": "46 σ, 53 π, 25 δ, 7 φ", "spin": 3, "S²": 3.77, "highest_filled_level_eV": -3.15, "dipole_D": -2.51, "starts_tried": 29}, {"distance_Å": 0.7, "screening": 0.0167, "electrons": "46 σ, 56 π, 24 δ, 5 φ", "spin": 1, "S²": 0.75, "highest_filled_level_eV": -2.84, "dipole_D": -4.47, "next_configuration_eV": 0.2, "starts_tried": 18}, {"distance_Å": 0.8, "screening": 0.0114, "electrons": "46 σ, 56 π, 25 δ, 4 φ", "spin": 1, "S²": 0.76, "highest_filled_level_eV": -1.43, "dipole_D": -3.07, "next_configuration_eV": 0.28, "starts_tried": 11}, {"distance_Å": 0.9, "screening": 0.00794, "electrons": "47 σ, 56 π, 24 δ, 4 φ", "spin": 1, "S²": 0.75, "highest_filled_level_eV": -1.87, "dipole_D": 4.44, "next_configuration_eV": 0.82, "starts_tried": 8}, {"distance_Å": 1.0, "screening": 0.0056, "electrons": "47 σ, 56 π, 24 δ, 4 φ", "spin": 1, "S²": 0.75, "highest_filled_level_eV": -2.61, "dipole_D": -1.36, "starts_tried": 8}, {"distance_Å": 1.1, "screening": 0.00394, "electrons": "47 σ, 56 π, 24 δ, 4 φ", "spin": 1, "S²": 0.75, "highest_filled_level_eV": -4.46, "dipole_D": -1.93, "starts_tried": 7}, {"distance_Å": 1.2, "screening": 0.00278, "electrons": "47 σ, 56 π, 24 δ, 4 φ", "spin": 1, "S²": 0.75, "highest_filled_level_eV": -5.79, "dipole_D": -0.95, "next_configuration_eV": 0.92, "starts_tried": 6}, {"distance_Å": 1.3, "screening": 0.00195, "electrons": "48 σ, 55 π, 24 δ, 4 φ", "spin": 1, "S²": 0.75, "highest_filled_level_eV": -5.22, "dipole_D": -0.27, "starts_tried": 8}, {"distance_Å": 1.4, "screening": 0.00136, "electrons": "48 σ, 55 π, 24 δ, 4 φ", "spin": 1, "S²": 0.76, "highest_filled_level_eV": -5.0, "dipole_D": 0.08, "starts_tried": 11}, {"distance_Å": 1.5, "screening": 0.00094, "electrons": "48 σ, 55 π, 24 δ, 4 φ", "spin": 1, "S²": 0.76, "highest_filled_level_eV": -4.9, "dipole_D": 0.21, "starts_tried": 11}, {"distance_Å": 1.6, "screening": 0.000645, "electrons": "48 σ, 55 π, 24 δ, 4 φ", "spin": 1, "S²": 0.76, "highest_filled_level_eV": -4.85, "dipole_D": 0.15, "next_configuration_eV": 0.84, "starts_tried": 14}, {"distance_Å": 1.8, "screening": 0.000292, "electrons": "48 σ, 55 π, 24 δ, 4 φ", "spin": 1, "S²": 0.77, "highest_filled_level_eV": -4.82, "dipole_D": -0.22, "next_configuration_eV": 0.01, "starts_tried": 18}, {"distance_Å": 2.0, "screening": 0.000111, "electrons": "48 σ, 56 π, 23 δ, 4 φ", "spin": 1, "S²": 0.75, "highest_filled_level_eV": -5.01, "dipole_D": -0.09, "next_configuration_eV": 0.45, "starts_tried": 15}, {"distance_Å": 2.2, "screening": 3.36e-05, "electrons": "48 σ, 56 π, 23 δ, 4 φ", "spin": 1, "S²": 0.76, "highest_filled_level_eV": -4.83, "dipole_D": -0.81, "next_configuration_eV": 0.59, "starts_tried": 15}, {"distance_Å": 2.4, "screening": 1.13e-05, "electrons": "48 σ, 56 π, 23 δ, 4 φ", "spin": 1, "S²": 0.79, "highest_filled_level_eV": -4.53, "dipole_D": -1.5, "spin_in_other_methods": {"Hartree–Fock": 3}, "next_configuration_eV": 0.24, "starts_tried": 23}, {"distance_Å": 2.6, "screening": 1.18e-06, "electrons": "49 σ, 55 π, 23 δ, 4 φ", "spin": 3, "S²": 3.76, "highest_filled_level_eV": -5.12, "dipole_D": -2.69, "spin_in_other_methods": {"LDA": 1, "ωB97M-V": 1}, "next_configuration_eV": 0.04, "starts_tried": 27}, {"distance_Å": 2.8, "screening": -6.4e-06, "electrons": "49 σ, 55 π, 23 δ, 4 φ", "spin": 3, "S²": 3.76, "highest_filled_level_eV": -5.04, "dipole_D": -2.33, "next_configuration_eV": 0.03, "starts_tried": 24}]}, "convergence_with_the_basis": [{"distance_Å": 0.6, "r²SCAN_eV": {"double_zeta": 2508.8, "triple_zeta": 2465.5, "quadruple_zeta": 2453.8}, "triple_over_quadruple_in_%": 0.5}, {"distance_Å": 1.0, "r²SCAN_eV": {"double_zeta": 341.5, "triple_zeta": 335.4, "quadruple_zeta": 333.2}, "triple_over_quadruple_in_%": 0.7}, {"distance_Å": 1.6, "r²SCAN_eV": {"double_zeta": 24.86, "triple_zeta": 24.14, "quadruple_zeta": 23.89}, "triple_over_quadruple_in_%": 1.0}, {"distance_Å": 2.0, "r²SCAN_eV": {"double_zeta": 3.414, "triple_zeta": 3.313, "quadruple_zeta": 3.242}, "triple_over_quadruple_in_%": 2.2}], "against_VASP": {"about": "How close VASP's PAW files can come. These are other runs than those above: r²SCAN without spin and with Fermi smearing of 0.3 eV, for the pair and its atoms, so that both codes treat spin and occupations alike. The values are free energies. VASP had its PBE-made files, a cubic box of 11 Å and the stated cutoff. Its error is against PySCF with all electrons, and includes those of its frozen cores, its overlapping spheres, its cutoff and its box, and that of PySCF's basis. The box's reached 3.5% in tests with Cs, at 3 eV. VASP's error is given as a percentage only where the all-electron repulsion is over 3 eV. A null is a run that didn't converge or finish, as VASP's may not where its spheres overlap far.", "values": [{"distance_Å": 1.1, "all_electrons_eV": 214.1, "VASP_eV": {"Xe and Ir at 400 eV": 190.4, "Xe_sv_GW and Ir_sv_GW at 900 eV": 243.0}, "error_in_%": {"Xe and Ir at 400 eV": -11.1, "Xe_sv_GW and Ir_sv_GW at 900 eV": 13.5}}, {"distance_Å": 1.2, "all_electrons_eV": 138.1, "VASP_eV": {"Xe and Ir at 400 eV": 134.8, "Xe_sv_GW and Ir_sv_GW at 900 eV": 152.4}, "error_in_%": {"Xe and Ir at 400 eV": -2.4, "Xe_sv_GW and Ir_sv_GW at 900 eV": 10.4}}, {"distance_Å": 1.3, "all_electrons_eV": 88.91, "VASP_eV": {"Xe and Ir at 400 eV": 93.71, "Xe_sv_GW and Ir_sv_GW at 900 eV": 95.91}, "error_in_%": {"Xe and Ir at 400 eV": 5.4, "Xe_sv_GW and Ir_sv_GW at 900 eV": 7.9}}, {"distance_Å": 1.4, "all_electrons_eV": 57.07, "VASP_eV": {"Xe and Ir at 400 eV": 63.99, "Xe_sv_GW and Ir_sv_GW at 900 eV": 60.36}, "error_in_%": {"Xe and Ir at 400 eV": 12.1, "Xe_sv_GW and Ir_sv_GW at 900 eV": 5.8}}, {"distance_Å": 1.5, "all_electrons_eV": 36.5, "VASP_eV": {"Xe and Ir at 400 eV": 42.85, "Xe_sv_GW and Ir_sv_GW at 900 eV": 37.89}, "error_in_%": {"Xe and Ir at 400 eV": 17.4, "Xe_sv_GW and Ir_sv_GW at 900 eV": 3.8}}, {"distance_Å": 1.6, "all_electrons_eV": 23.1, "VASP_eV": {"Xe and Ir at 400 eV": 28.08, "Xe_sv_GW and Ir_sv_GW at 900 eV": 23.6}, "error_in_%": {"Xe and Ir at 400 eV": 21.6, "Xe_sv_GW and Ir_sv_GW at 900 eV": 2.2}}, {"distance_Å": 1.8, "all_electrons_eV": 8.569, "VASP_eV": {"Xe and Ir at 400 eV": 11.03, "Xe_sv_GW and Ir_sv_GW at 900 eV": 8.556}, "error_in_%": {"Xe and Ir at 400 eV": 28.7, "Xe_sv_GW and Ir_sv_GW at 900 eV": -0.1}}, {"distance_Å": 2.0, "all_electrons_eV": 2.461, "VASP_eV": {"Xe and Ir at 400 eV": 3.561, "Xe_sv_GW and Ir_sv_GW at 900 eV": 2.413}}, {"distance_Å": 2.2, "all_electrons_eV": 0.161, "VASP_eV": {"Xe and Ir at 400 eV": 0.667, "Xe_sv_GW and Ir_sv_GW at 900 eV": 0.131}}, {"distance_Å": 2.4, "all_electrons_eV": -0.476, "VASP_eV": {"Xe and Ir at 400 eV": -0.238, "Xe_sv_GW and Ir_sv_GW at 900 eV": -0.493}}]}, "run_times": ["a free atom's levels in PySCF, in r²SCAN and then Hartree–Fock, to choose its frozen core, 2 runs (1 atoms): 4 to 10 s each on 16 vCPUs (AMD EPYC).", "all-electron runs of a free atom in PySCF: a search of its configurations in r²SCAN, and then LDA, PBE0, ωB97M-V, Hartree–Fock, MP2 and CCSD(T), 2 runs (1 atoms): 23 to 340 s each on 16 vCPUs (AMD EPYC).", "all-electron runs of the pair at each distance in PySCF: a search of its configurations in r²SCAN, and then LDA, PBE0, ωB97M-V, Hartree–Fock, MP2 and CCSD(T) (2 atoms): 6,745 s on 32 vCPUs (AMD EPYC).", "a search of the pair's configurations, in all-electron Hartree–Fock in PySCF (2 atoms): 5,607 s on 32 vCPUs (Intel Xeon).", "all-electron runs of a free atom in PySCF, from each high-spin filling of its s and d orbitals: r²SCAN, LDA, PBE0, ωB97M-V, Hartree–Fock, MP2 and CCSD(T) (1 atoms): 779 s on 16 vCPUs (AMD EPYC).", "all-electron r²SCAN single points without spin in PySCF, of the pair and its atoms (2 atoms): 316 s on 16 vCPUs (AMD EPYC)."]}